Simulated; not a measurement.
{"formula": "CaC2O4", "space_group": "Pmna", "property": "electric field gradients and quadrupole couplings", "method": {"name": "r²SCAN", "program": "dft", "known_error": "In our tests on 74 crystals, 83 quadrupole couplings of various elements lay typically 10% from the measured ones, and within 25% four times in five, though small ones can be far off."}, "notes": ["The gradients are for atoms at rest. Vzz is the tensor's principal value of largest size. A coupling is the size of eQVzz/h, for the isotope's tabulated quadrupole moment Q (Stone, IAEA, INDC(NDS)-0833, 2021). A site's number counts its element's sites in the structure's order.", "The remaining notes are on the crystal's structure and ground state.", "The gap in r²SCAN is typically 20 to 30% too narrow, by our tests."], "caution": "The crystal's structure or ground state is in some doubt; see the notes after the results.", "values": {"sites": {"Ca": {"Vzz_1e21_V_per_m2": 1.33, "asymmetry": 0.75, "isotope": "43Ca", "quadrupole_coupling_size_MHz": 1.31, "highest_NQR_line_MHz": 0.264}, "C1": {"Vzz_1e21_V_per_m2": 3.78, "asymmetry": 0.29}, "C2": {"Vzz_1e21_V_per_m2": 3.71, "asymmetry": 0.3}, "O1": {"Vzz_1e21_V_per_m2": -11.9, "asymmetry": 0.71, "Vzz_axis": "at 90° to its shortest bond (to C)", "isotope": "17O", "quadrupole_coupling_size_MHz": 7.39, "highest_NQR_line_MHz": 2.05}, "O2": {"Vzz_1e21_V_per_m2": -13.6, "asymmetry": 0.31, "Vzz_axis": "at 88° to its shortest bond (to C)", "isotope": "17O", "quadrupole_coupling_size_MHz": 8.4, "highest_NQR_line_MHz": 2.47}, "O3": {"Vzz_1e21_V_per_m2": -12.8, "asymmetry": 0.51, "Vzz_axis": "at 90° to its shortest bond (to C)", "isotope": "17O", "quadrupole_coupling_size_MHz": 7.94, "highest_NQR_line_MHz": 2.28}}}, "structure": {"cell": {"a": 7.375, "b": 6.198, "c": 9.56}, "sites": [["Ca", "4h", 0, 0.0911, 0.1797], ["C", "4e", 0.3943, 0, 0], ["C", "4h", 0, 0.4335, 0.9307], ["O", "4h", 0, 0.2311, 0.9459], ["O", "4h", 0, 0.4667, 0.182], ["O", "8i", 0.1815, 0.0502, 0.3872]], "relaxed_in": "r²SCAN", "starting_structure": "a calculated one from the Materials Project"}, "ground_state": {"method": "r²SCAN", "program": "dft", "energy_above_hull_meV_per_atom": 70, "magnetic_order": "none"}, "notes_on_the_results": {"notes": ["By Löwdin's projections, O1's p orbital along the axis of Vzz holds 1.81 electrons, and the two across it 1.52 each on average; O2's p orbital along the axis of Vzz holds 1.82 electrons, and the two across it 1.50 each on average; O3's p orbital along the axis of Vzz holds 1.81 electrons, and the two across it 1.51 each on average. These counts move charge from anions to cations, so they compare only between sites with like neighbours, and to about 0.03 electron. They can explain a change of tens of percent in a gradient, but no smaller one.", "The remaining notes are on the crystal's structure and ground state.", "The crystal's relaxation began in space group P2/m with 28 atoms in the primitive cell, and ended within 0.03 Å of the higher symmetry of space group Pmna.", "Learned potentials relaxed some other structures of this formula and put them higher, and DFT didn't calculate them, so one may still be lower."]}, "run_times": {"this_property": ["r²SCAN single point with electric field gradients (28 atoms, 90 k-points): 4 s on 16 vCPUs (AMD EPYC).", "r²SCAN single point (28 atoms, 90 k-points): 10 s on 16 vCPUs (AMD EPYC).", "Together these used 3.7 vCPU-minutes."]}}